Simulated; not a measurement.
{"formula": "Zn5In2Te8", "space_group": "I-4m2", "property": "dielectric response", "method": {"name": "r²SCAN perturbation theory for the field, and r²SCAN+rVV10 finite displacements for the vibrations, at 0 K", "program": "dft", "known_error": "In our tests against measurements, in r²SCAN, electronic permittivities of main-group and closed-shell compounds were typically 4% too high (65 crystals), and static ones under 20 were 4% off (85, mostly measured at room temperature)."}, "notes": ["In our tests on crystals that have gaps under 1.5 eV and no Pb or Bi, the electronic permittivity was up to 40% off.", "The indices and the reflectance, at normal incidence, hold well below the gap and above the vibrations, and the polarisability is by Clausius and Mossotti's relation. A single permittivity is a mean over directions, and the single index and the reflectance follow from the mean electronic permittivity. The principal indices are listed lowest first, and the birefringence is their spread.", "Tensors have x along a and y in the plane of a and b, and a Born tensor is that of the atom at its site's listed position, with a row for each direction of the field. An element's sites are numbered in the structure's order.", "The listed frequencies are harmonic, at Γ and transverse, with each degenerate set given once. Stability away from Γ wasn't calculated.", "The static permittivity is for a cell that keeps its shape, so it leaves out any part from a piezoelectric strain.", "The values leave out spin–orbit coupling.", "The remaining notes are on the crystal's structure and ground state.", "Without spin–orbit coupling, a narrow gap in r²SCAN+rVV10 of a compound of Sb, Te, Hg or Tl can be too wide as well as too narrow.", "With spin–orbit coupling a gap in r²SCAN+rVV10 is usually too narrow, so it needn't be nearer the real one than the gap without."], "caution": "Some of these results are doubtful; see the notes after them.", "structure": {"cell": {"a": 8.651, "c": 12.271}, "sites": [["Zn", "2a", 0, 0, 0], ["Zn", "8h", 0.2364, 0.7364, 0.25], ["In", "4f", 0, 0.5, 0.0122], ["Te", "8i", 0.2212, 0, 0.6216], ["Te", "8i", 0.243, 0, 0.1309]], "relaxed_in": "r²SCAN+rVV10", "starting_structure": "a calculated one, made by putting other elements into a structure from the Materials Project or the Crystallography Open Database and relaxing it with the learned potential PET-OMat"}, "values": {"static_permittivity": 11.7, "electronic_permittivity": 8.42, "ionic_permittivity": 3.23, "refractive_index": 2.9, "principal_refractive_indices": [2.89, 2.909, 2.909], "birefringence": 0.019, "reflectance_below_the_gap": 0.238, "electronic_polarisability_Å3_per_formula_unit": 78.1, "static_permittivity_tensor": [[11.7, 0, 0], [0, 11.7, 0], [0, 0, 11.7]], "electronic_permittivity_tensor": [[8.46, 0, 0], [0, 8.46, 0], [0, 0, 8.35]], "born_charges_e": [{"site": "Zn1", "mean": 1.92, "tensor": [[1.91, 0, 0], [0, 1.91, 0], [0, 0, 1.92]]}, {"site": "Zn2", "mean": 2.02, "tensor": [[2.07, 0.11, 0.15], [0.11, 2.07, -0.15], [0.13, -0.13, 1.93]]}, {"site": "In", "mean": 2.75, "tensor": [[2.45, 0, 0], [0, 2.87, 0], [0, 0, 2.92]]}, {"site": "Te1", "mean": -1.74, "tensor": [[-1.47, 0, 0.77], [0, -2.02, 0], [0.59, 0, -1.74]]}, {"site": "Te2", "mean": -2.13, "tensor": [[-2.16, 0, 0.17], [0, -2.1, 0], [0.2, 0, -2.14]]}], "infrared_active_frequencies_cm-1": [33, 41, 44, 50, 57, 62, 132, 142, 148, 150, 154, 158, 164, 172, 181, 190, 207, 210], "permittivity_that_each_adds": [0.0, 0.05, 0.13, 0.02, 0.17, 0.15, 0.04, 0.07, 0.42, 0.32, 0.54, 0.33, 0.29, 0.23, 0.11, 0.04, 0.22, 0.08], "other_optical_frequencies_cm-1": [34, 40, 45, 55, 115, 135, 137, 145, 146, 153, 156, 166, 200], "highest_polar_longitudinal_frequency_cm-1": 215}, "ground_state": {"method": "r²SCAN+rVV10", "program": "dft", "energy_above_hull_meV_per_atom": 10, "magnetic_order": "none"}, "notes_on_the_results": {"notes": ["The least direct gap is only 1.11 eV in r²SCAN+rVV10, whose gaps are usually too narrow, so the electronic permittivity and the figures that grow with it may be too large. In our tests r²SCAN's ε∞ was 7% above measurement in GaAs, but 29% in Cu₂O, whose band edge has d states.", "Of the 3.23 that the ions add to the mean permittivity, 0.54 comes from the vibration at 154 cm⁻¹ (kinetic energy 58% Zn and 41% Te), 0.42 from that at 148 cm⁻¹ (59% Zn and 41% Te) and 0.33 from that at 158 cm⁻¹ (49% Te and 48% In). The lowest vibration that adds 0.1 or more is at 44 cm⁻¹ (66% Te, 23% Zn and 11% In), and adds 0.13. The polar vibrations' mean frequency, weighted by what each adds and taken over inverse squares, is 107 cm⁻¹. That leaves out those under 44 cm⁻¹, which together add only 0.05.", "The lowest optical vibration's kinetic energy is 60% Te, 26% In and 14% Zn, and the highest one's 80% Zn and 19% Te."]}, "run_times": {"this_property": ["r²SCAN+rVV10 finite-difference Γ-point phonons with their ground state (15 atoms, 75 k-points): 3.5 min on 16 vCPUs (AMD EPYC).", "r²SCAN DFPT permittivity and Born charges with their ground state (15 atoms, 75 k-points, further k-points of its own for the field's response): 91 s on 16 vCPUs (AMD EPYC).", "Together these used 80 vCPU-minutes."]}}